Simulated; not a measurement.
{"formula": "Na2Lu(CO3)(PO4)", "space_group": "P2_1/m", "property": "relaxed structure and formation energy", "method": {"name": "r²SCAN", "program": "dft", "known_error": "On oxides and halides in our tests, it missed measured formation enthalpies by 0.07 eV per atom and volumes by 1% on average. Its competing phases and elements may have used any of our builds. Put on one zero, their energies agreed within 0.13 meV per atom in nine of ten, but about one magnetic run in fifty ended in another state."}, "notes": ["A learned potential took the relaxation's first steps, and DFT finished it. No distortion of lower symmetry was looked for, except any that an order of spins or orbitals brings, so the crystal may be unstable against one.", "The hull is built from a list of measured and predicted phases of these elements, in the same method. Most of those were relaxed by a learned potential and then loosely by DFT, which in a few left the potential's cell as it was.", "A label such as O1 counts that element's sites, in the structure's order.", "Our list of phases has no other structure of this formula, so none was compared.", "The gap in r²SCAN is typically 20 to 30% too narrow, by our tests."], "structure": {"cell": {"a": 5.09, "b": 6.862, "c": 9.248, "beta": 90.71}, "sites": [["Na", "4f", 0.2416, 0.008, 0.2124], ["Lu", "2e", 0.217, 0.25, 0.6298], ["C", "2e", 0.2634, 0.25, 0.9189], ["P", "2e", 0.6994, 0.25, 0.4177], ["O", "2e", 0.034, 0.25, 0.8555], ["O", "2e", 0.2957, 0.25, 0.0529], ["O", "2e", 0.3949, 0.25, 0.4107], ["O", "2e", 0.4615, 0.25, 0.8291], ["O", "2e", 0.78, 0.25, 0.5808], ["O", "4f", 0.1924, 0.5665, 0.6543]], "relaxed_in": "r²SCAN", "before_relaxation": {"source": "a calculated one from the Materials Project", "space_group": "P2_1/m", "cell": {"a": 5.275, "b": 6.902, "c": 9.149, "beta": 90.62}, "sites": [["Na", "4f", 0.2341, 0.0014, 0.2169], ["Lu", "2e", 0.2213, 0.25, 0.639], ["C", "2e", 0.268, 0.25, 0.9303], ["P", "2e", 0.7083, 0.25, 0.4199], ["O", "2e", 0.0449, 0.25, 0.8648], ["O", "2e", 0.2962, 0.25, 0.0676], ["O", "2e", 0.4121, 0.25, 0.4265], ["O", "2e", 0.4632, 0.25, 0.8397], ["O", "2e", 0.81, 0.25, 0.5825], ["O", "4f", 0.1979, 0.5658, 0.6585]]}}, "values": {"formation_energy_eV_per_atom": -2.529, "energy_above_hull_meV_per_atom": 40, "cohesive_energy_eV_per_atom": 5.64, "band_gap_eV": 5.14, "gap_is_direct": false, "least_direct_gap_eV": 5.16, "density_g_per_cm3": 3.87, "volume_Å3_per_atom": 13.46, "magnetic_order": "none", "dimensions_of_bonding": 3, "is_polar": false, "nearest_neighbours_Å": {"C–O": 1.25, "P–O": 1.53, "Lu–O": 2.19, "Na–O": 2.24}, "neighbours": {"Na": "6 O at 2.24 to 2.61 Å [1 more O at 3.15 Å]", "Lu": "7 O (6 at 2.19 to 2.30 and 1 at 2.91 Å)", "C": "3 O (1 at 1.25, 1 at 1.30 and 1 at 1.31 Å)", "P": "4 O (2 at 1.53, 1 at 1.55 and 1 at 1.56 Å)", "O1 and O4": "1 C at 1.30 to 1.31 Å, 1 Lu at 2.21 to 2.30 Å and 2 Na at 2.34 to 2.36 Å", "O2": "1 C at 1.25 Å and 2 Na at 2.24 Å", "O3": "1 P at 1.55 Å, 1 Lu at 2.23 Å and 2 Na at 2.59 Å", "O5": "1 P at 1.56 Å, 2 Lu at 2.26 and 2.91 Å and 2 Na at 2.61 Å", "O6": "1 P at 1.53 Å, 1 Lu at 2.19 Å and 1 Na at 2.57 Å"}, "shortest_distances_of_other_pairs_Å": {"Lu–C": 2.68, "Lu–P": 3.16, "Na–Lu": 3.29, "Na–Na": 3.32}, "lowest_mixture_of_other_formulas": [{"formula": "LuPO4", "space_group": "I4_1/amd", "share_of_atoms": 0.5, "formation_energy_eV_per_atom": -3.261, "structure_is_from": "the Materials Project"}, {"formula": "Na2CO3", "space_group": "P2_1/c", "share_of_atoms": 0.5, "formation_energy_eV_per_atom": -1.877, "structure_is_by_analogy": true}], "energy_above_that_mixture_meV_per_atom": 40}, "notes_on_the_results": {"notes": ["Through its 6 O, Na shares faces with 1 Na and 1 Lu, edges with 1 Na and 1 Lu, and corners with 1 Lu, 3 C and 3 P. Through its 7 O, Lu shares faces with 2 Na, edges with 2 Na, 1 C and 1 P, and corners with 2 Na, 2 Lu and 3 P. Through its 3 O, C shares an edge with 1 Lu, and corners with 6 Na. Through its 4 O, P shares an edge with 1 Lu, and corners with 6 Na and 3 Lu.", "The formation energy is relative to bcc Na, hcp Lu (ferromagnetic in r²SCAN, unlike the real metal; the moments lower that metal by about 25 meV per Lu atom), graphite, black P (measured enthalpies usually start from red P or else from white P, which lies higher) and O₂ molecules.", "No moments survive from a start with parallel spins.", "The band gap is indirect, from the zone-boundary point k = (0, 0, 0.5) to Γ. The least direct gap lies at Γ. Here k is in the reciprocal axes of the conventional cell."]}, "run_times": {"relaxation_and_ground_state": ["The learned potential PET-MAD, first guess at the structure, which DFT may not use (24 atoms): 16 s on 4 vCPUs (AMD EPYC).", "r²SCAN single point, 2 runs (24 atoms): 12 s (36 k-points, spin-polarised) and 17 s (120 k-points) on 16 vCPUs (Intel Xeon).", "r²SCAN relaxation (24 atoms, 36 k-points, 7 steps): 22 s on 16 vCPUs (Intel Xeon).", "r²SCAN single point with band energies (24 atoms, 36 k-points, bands at 77 k-points): 19 s on 16 vCPUs (Intel Xeon).", "r²SCAN single point with band energies (24 atoms, 36 k-points, bands at 10 k-points): 27 s on 4 vCPUs (Intel Xeon).", "Together these used 22 vCPU-minutes."]}}